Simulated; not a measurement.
{"formula": "GdScO3", "space_group": "R-3c", "property": "altermagnetism and spin splitting", "method": {"name": "r²SCAN", "program": "dft", "known_error": "Its classing of a given order agreed with a second analysis for all 137 antiferromagnets in our tests, so it is as sure as the calculated order and structure."}, "notes": ["In the calculated order, spins are opposed in all of the Gd–Gd pairs at 3.98 Å and in none at 5.59 Å. The real crystal's pattern can be another.", "The remaining notes are on the crystal's structure and ground state.", "The gap in r²SCAN is typically 20 to 30% too narrow, by our tests.", "r²SCAN can choose the wrong magnetic order, or give one to a crystal that really has none."], "values": {"is_altermagnet": false, "largest_spin_moment_within_a_sphere_μB": 6.84}, "structure": {"cell": {"a": 5.67, "c": 13.604}, "sites": [["Gd", "6a", 0, 0, 0.25], ["Sc", "6b", 0, 0, 0], ["O", "18e", 0.3932, 0, 0.25]], "relaxed_in": "r²SCAN", "starting_structure": "a calculated one from the Open Quantum Materials Database"}, "ground_state": {"method": "r²SCAN", "program": "dft", "energy_above_hull_meV_per_atom": 76, "magnetic_order": "antiferromagnetic"}, "notes_on_the_results": {"notes": ["It isn't an altermagnet, since an inversion takes one spin's atoms to the other's, which makes the two spins' bands the same at every k-point. None of the orders that were searched is one.", "The remaining notes are on the crystal's structure and ground state.", "The crystal lies 76 meV per atom above another structure of this formula, a measured one (COD 1539552) in space group Pnma."]}}